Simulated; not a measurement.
{"formula": "Al3BN4", "space_group": "Cm", "property": "spin–orbit splittings at the band edges", "method": {"name": "r²SCAN with spin–orbit coupling", "program": "dft", "known_error": "In our tests on 11 semiconductors with no atom heavier than tellurium, r²SCAN's split-off energies were typically 5% under the measured ones (in Carrier and Wei, arXiv:cond-mat/0403409), while its gaps are usually too narrow, and its spin splittings have had only one test against measurement (Sakano et al., arXiv:1205.3005)."}, "notes": ["The bands, and so the gap, were made self-consistent with spin–orbit coupling, with no atom moved.", "The remaining notes are on the crystal's structure and ground state.", "The gap in r²SCAN is typically 20 to 30% too narrow, by our tests."], "structure": {"cell": {"a": 10.835, "b": 2.993, "c": 5.17, "beta": 117.64}, "sites": [["Al", "2a", 0, 0, 0], ["Al", "2a", 0.2391, 0, 0.5791], ["Al", "2a", 0.4838, 0, 0.4781], ["B", "2a", 0.7332, 0, 0.0493], ["N", "2a", 0.0495, 0, 0.3857], ["N", "2a", 0.2869, 0, 0.2625], ["N", "2a", 0.5668, 0, 0.8904], ["N", "2a", 0.7998, 0, 0.8281]], "relaxed_in": "r²SCAN", "starting_structure": "an ordered model of a disordered alloy, made by putting other elements into a structure from the Materials Project or the Crystallography Open Database and relaxing it with the learned potential PET-OMat"}, "values": {"r²SCAN_gap_without_the_coupling_eV": 4.51, "r²SCAN_gap_with_the_coupling_eV": 4.51, "valence_top_at": "Γ", "conduction_bottom_at": "Γ", "valence_spin_splitting_meV": 0, "valence_spin_splitting_coefficient_α_eV_Å": "under 0.05", "conduction_spin_splitting_meV": 0, "conduction_spin_splitting_coefficient_α_eV_Å": "under 0.05"}, "ground_state": {"method": "r²SCAN", "program": "dft", "energy_above_hull_meV_per_atom": 259, "magnetic_order": "none"}, "notes_on_the_results": {"notes": ["Without the coupling, the valence edge at Γ has three levels within 194 meV. With it, the second pair of levels there lies 53 meV lower than the first, and the third 195 meV lower. The closest fit to one threefold level has a split-off energy of 19 meV. That doesn't count as a value, since unrelated levels can fit so small an energy by chance.", "Without the coupling, the conduction edge isn't a threefold level that lies clear of the other bands, so it gets no split-off energy.", "Spins at the valence edge: the band's two branches lie within 1 meV of each other. Near Γ they have no splitting that is linear in k, or one with a coefficient under 0.05 eV Å.", "Spins at the conduction edge: the band's two branches lie within 1 meV of each other. Near Γ they have no splitting that is linear in k, or one with a coefficient under 0.05 eV Å."]}, "run_times": {"this_property": ["r²SCAN+SOC single point with band energies (8 atoms, 135 k-points, with a search for the band edges over many further k-points): 7 s on 16 vCPUs (AMD EPYC)."]}}